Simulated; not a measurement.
{"title": "On LaF₃(0001), one La atom takes 3 CF₃COO in exchange for the surface's halide", "sort": "ligand exchange", "process": "A model of a step in thermal atomic layer etching. Materials and reagents are varied systematically, so this pair needn't be a known or workable etch.", "surface": "LaF₃(0001). The reacting atom is one of the top La atoms, chosen for its low coordination. It starts with 9 F as neighbours, of which no F is terminal.", "notation": "Each energy is that of its equation's right side less the left, so it's negative where energy is released. What isn't in square brackets is a gas.", "series": [{"series": "On fluorides and fluorinated surfaces, a metal atom takes 3 CF₃COO in exchange for the surface's halide", "what_changes": "the surface", "here": "LaF₃(0001)"}, {"series": "On LaF₃(0001), one La atom takes 3 of an anionic ligand in exchange for the surface's halide", "what_changes": "the ligand", "here": "CF₃COO"}, {"series": "On LaF₃(0001), one La atom takes one CF₃COO after another", "what_changes": "their number", "here": 3}, {"series": "On fluorides and fluorinated surfaces, a metal atom takes as many CF₃COO as its valence", "what_changes": "the surface", "here": "LaF₃(0001)"}], "method": {"slab": "The slab was cut from the crystal, at r²SCAN+rVV10's lattice, as a stoichiometric and nonpolar one whose ending the learned potential PET-MAD chose. Both its sides were relaxed in r²SCAN+rVV10 before its lowest atoms were held. For this record DFT relaxed all but the 24 held atoms of the slab's 108 (La₂₇F₈₁), in a periodic cell of 12.39 by 12.39 Å at 60° (1.33 nm²) that is 30 Å high.", "dft": "Plane-wave PAW DFT in our DFT code, with a cutoff of 570 eV (around which the plane waves fade out), the Γ point alone, Gaussian smearing of 0.02 eV and a dipole correction. Each gas is one molecule in a box, at the same cutoff. Structures were converged on r²SCAN+rVV10's own forces, to 0.03 eV/Å unless a doubt says otherwise, by our optimiser, in which a learned potential only chooses the next point. Each energy is then a single point with a search for lower electronic states, magnetic ones included. The values in HSE06-D3(BJ), rev-vdW-DF2, RPBE and ωB97M-V are such single points on r²SCAN+rVV10's structures, and not those methods' own minima or saddles. RPBE has no dispersion term, so can put a state that dispersion binds, as it does a large adsorbed molecule, far too high. VASP 6.6.1 repeated r²SCAN+rVV10's single points, with its own PAW datasets and a cutoff of 600 eV.", "search": "Each changed surface was searched with the potential PET-MAD-S 1.6, learned from r²SCAN without spin, with D3(BJ) added, in 432 to 480 relaxations from random starts, short hot dynamics, ligands placed anew and hops of anions. Only forms in which every ligand is whole and bonded to the reacting atom, and no other metal atom has moved by over 1.6 Å, were counted. Those counts include a deeper search, from new starts and with more moves of anions, for the surface with 2 CF₃COO on its La atom and 2 F fewer, the surface with 3 CF₃COO on its La atom and 3 F fewer and the surface without its La atom and 3 F. The vacancy was also searched without the limit on moves, which gained 0.1 eV at most. Molecules' shapes and spins were searched with the learned potential OrbMol-v2. DFT relaxed the lowest one or few of each, and its own lowest is given. A lower form may exist.", "crystal": "The bulk crystal is LaF₃ in the space group P-3c1, relaxed in r²SCAN+rVV10, with a 4×4×3 mesh of k-points."}, "known_errors": ["This sort missed our check against the temperatures at which chlorosilanes and TiCl₄ begin to etch fluoride powders, which tests only an order. Over 17 cases, the energy of an atom's whole removal from one flat face in r²SCAN+rVV10 put 28 of 38 like pairs (74%) in the measured order, where the mark was 75% and chance gives 50%. Those cases rest on seven slabs, and no other ligand or sort of surface was tested.", "A search with twice the effort and another seed led DFT to a form of one of the changed surfaces over 0.1 eV lower in 11 of 46 repeated cases (by up to 1.33 eV). Those repeats were made without any deeper search. On halides, slabs with 1.5 to 2.1 times the atoms changed 12 cases' energies by 0.076 eV on average (2.1% of their mean size), and by at most 0.22. VASP, on the same structures and where it found the same total moments, changed 26 cases' energies by 0.035 eV on average (1.3% of their mean size), and by at most 0.18. A finer k-mesh changed 24 cases' energies by 0.007 eV on average (0.2% of their mean size), and by at most 0.08.", "With two or more ligands on the atom, one search alone can miss a far lower form. ", "Molecules and crystals passed our check of the changes between like cases, against measured or tabulated enthalpies, which include the vibrations that these energies lack. r²SCAN+rVV10's mean errors, with their shares of the enthalpies' mean size, were 0.17 eV (5%) for 19 sublimations of halides, 0.10 eV (9%) for 13 gaseous dimers and adducts, 0.31 eV (33%) for 9 gas reactions that each exchange two to four F for Cl (half of it from InF₃ alone) and 0.33 eV (35%) for 4 reactions that form gaseous acetylacetonates. In the first two groups its values mostly lie above the enthalpies. On r²SCAN+rVV10's structures the four shares were 4, 8, 50 and 52% in HSE06-D3(BJ); 11, 10, 39 and 46% in rev-vdW-DF2; 43, 42, 41 and 53% in RPBE; 4, 5, 35 and 24% in ωB97M-V.", "Energies are electronic ones, extrapolated to no smearing, with no zero-point, thermal or entropy terms and no spin–orbit coupling. They hold for this slab and coverage, and the slab's size wasn't varied for this case.", "These are differences between minima. No barrier was calculated, nor any decomposition of the ligands, and each gas is the one written molecule, though some would condense or form larger ones."], "values": [{"quantity": "energy to take up the last ligand from its acid", "definition": "[the surface with 2 CF₃COO on its La atom and 2 F fewer] + CF₃COOH → [the surface with 3 CF₃COO on its La atom and 3 F fewer] + HF", "eV": {"r²SCAN+rVV10": -0.31, "HSE06-D3(BJ)": -0.26, "rev-vdW-DF2": -0.18, "RPBE": 0.51, "ωB97M-V": -0.37, "r²SCAN+rVV10 in VASP": -0.31}, "agreement": "The 4 methods with dispersion agree on the sign, and span 0.19 eV, or 61% of r²SCAN+rVV10's value. RPBE, without dispersion, has the opposite sign to r²SCAN+rVV10."}, {"quantity": "energy for the atom to leave with its ligands", "definition": "[the surface with 3 CF₃COO on its La atom and 3 F fewer] → [the surface without its La atom and 3 F] + La(CF₃COO)₃", "eV": {"r²SCAN+rVV10": 6.9, "HSE06-D3(BJ)": 6.3, "rev-vdW-DF2": 5.71, "RPBE": 1.78, "ωB97M-V": 7.17, "r²SCAN+rVV10 in VASP": 6.86}, "agreement": "The 4 methods with dispersion agree on the sign, and span 1.46 eV, or 21% of r²SCAN+rVV10's value. RPBE, without dispersion, has the same sign as r²SCAN+rVV10."}, {"quantity": "energy for the atom to leave as its plain halide", "definition": "[the starting surface] → [the surface without its La atom and 3 F] + LaF₃", "eV": {"r²SCAN+rVV10": 6.3, "HSE06-D3(BJ)": 5.88, "rev-vdW-DF2": 5.32, "RPBE": 3.04, "ωB97M-V": 6.5, "r²SCAN+rVV10 in VASP": 6.26}, "agreement": "The 4 methods with dispersion agree on the sign, and span 1.18 eV, or 19% of r²SCAN+rVV10's value. RPBE, without dispersion, has the same sign as r²SCAN+rVV10."}, {"quantity": "energy of the whole removal from this site", "definition": "[the starting surface] + 3 CF₃COOH → [the surface without its La atom and 3 F] + La(CF₃COO)₃ + 3 HF", "eV": {"r²SCAN+rVV10": 5.94, "HSE06-D3(BJ)": 5.43, "rev-vdW-DF2": 5.12, "RPBE": 3.17, "ωB97M-V": 6.02, "r²SCAN+rVV10 in VASP": 5.9}, "agreement": "The 4 methods with dispersion agree on the sign, and span 0.90 eV, or 15% of r²SCAN+rVV10's value. RPBE, without dispersion, has the same sign as r²SCAN+rVV10."}, {"quantity": "energy of the whole removal from the bulk crystal", "definition": "[one La atom's share of the bulk crystal] + 3 CF₃COOH → La(CF₃COO)₃ + 3 HF", "eV": {"r²SCAN+rVV10": 4.2, "HSE06-D3(BJ)": 3.97, "rev-vdW-DF2": 3.73, "RPBE": 2.51, "ωB97M-V": 4.26}, "agreement": "The 4 methods with dispersion agree on the sign, and span 0.53 eV, or 13% of r²SCAN+rVV10's value. RPBE, without dispersion, has the same sign as r²SCAN+rVV10."}], "states": {"about": "All of these are r²SCAN+rVV10's, unless a key names another method. An atom's number is its place in the cell, and a bonded neighbour is any atom within about 1.3 times the sum of the covalent radii. A slab's gap and edges are those of the whole thin slab at its k-points, surface states and underside included, so they aren't the material's own. Where a molecule has no bound empty level, its LUMO is a state of its box. The dipole is the whole cell's, and is positive where its positive end is on top. Numbers differ from state to state. Positions are those of the reacting atom, its ligands and their bonded neighbours, or of the atoms around a vacancy, with the vacuum along +z.", "each": [{"state": "the starting surface", "formula": "La₂₇F₈₁", "bonded_neighbours_Å": {"La27": "9 F at 2.37 to 2.97"}, "bonds_that_tie_it_to_the_surface_Å": {"La27": [2.37, 2.41, 2.42, 2.43, 2.48, 2.49, 2.51, 2.59, 2.97]}, "bader_charges_e": {"La27": 2.39}, "gap_eV": {"r²SCAN+rVV10": 6.93, "HSE06-D3(BJ)": 9.03}, "band_edges_from_the_vacuum_eV": {"r²SCAN+rVV10": {"highest_filled": -8.97, "lowest_empty": -2.04}, "HSE06-D3(BJ)": {"highest_filled": -10.04, "lowest_empty": -1.01}}, "dipole_e_Å": 0.01, "positions_Å": "La27 4.07 2.27 14.47; F65 6.55 1.16 13.26; F75 4.26 2.13 12.07; F83 3.93 4.47 13.26; F84 1.91 1.52 13.26; F85 4.13 0.00 13.67; F86 2.06 3.58 15.10; F87 6.19 3.58 14.66; F98 5.65 0.96 15.67; F99 2.54 0.83 15.67"}, {"state": "the surface with 2 CF₃COO on its La atom and 2 F fewer", "formula": "La₂₇C₄O₄F₈₅", "other_starts_relaxed_by_dft_lie_higher_by_eV": [0.0, 0.06, 0.08], "bonded_neighbours_Å": {"La27": "8 F at 2.40 to 2.96, O113 2.58, O120 2.59"}, "bonds_that_tie_it_to_the_surface_Å": {"La27": [2.4, 2.46, 2.46, 2.47, 2.49, 2.53, 2.57, 2.96]}, "ligands'_bonds_to_metal_atoms_Å": ["CF₃COO: O107–La5 2.66, O107–La22 2.61, F111–La22 2.84, O113–La27 2.58", "CF₃COO: O114–La19 2.57, F119–La7 2.89, O120–La7 2.59, O120–La27 2.59"], "rise_from_its_starting_place_Å": 0.03, "bader_charges_e": {"La27": 2.39, "O107": -1.29, "O113": -1.23, "O114": -1.23, "O120": -1.29, "sum over the ligands": -1.6}, "gap_eV": {"r²SCAN+rVV10": 5.39, "HSE06-D3(BJ)": 6.91}, "dipole_e_Å": -0.26}, {"state": "the surface with 3 CF₃COO on its La atom and 3 F fewer", "formula": "La₂₇C₆O₆F₈₇", "other_starts_relaxed_by_dft_lie_higher_by_eV": [0.0, 0.0, 0.11], "bonded_neighbours_Å": {"La27": "F84 2.39, F75 2.42, F85 2.45, F86 2.47, F96 2.48, F83 2.62, F65 2.80, O112 2.59, O120 2.62, O119 2.62"}, "bonds_that_tie_it_to_the_surface_Å": {"La27": [2.39, 2.42, 2.45, 2.47, 2.48, 2.62, 2.8]}, "ligands'_bonds_to_metal_atoms_Å": ["CF₃COO: O106–La5 2.64, O106–La22 2.62, F110–La22 2.85, O112–La27 2.59", "CF₃COO: O113–La19 2.57, F118–La7 2.84, O119–La7 2.59, O119–La27 2.62", "CF₃COO: O120–La14 2.58, O120–La27 2.62, F124–La14 2.85, O126–La15 2.58"], "rise_from_its_starting_place_Å": 0.0, "bader_charges_e": {"La27": 2.38, "O106": -1.29, "O112": -1.23, "O113": -1.23, "O119": -1.29, "O120": -1.29, "O126": -1.22, "sum over the ligands": -2.39}, "gap_eV": {"r²SCAN+rVV10": 5.32, "HSE06-D3(BJ)": 6.85}, "band_edges_from_the_vacuum_eV": {"r²SCAN+rVV10": {"highest_filled": -8.28, "lowest_empty": -2.96}, "HSE06-D3(BJ)": {"highest_filled": -9.24, "lowest_empty": -2.4}}, "dipole_e_Å": -0.41, "positions_Å": "La5 2.13 6.02 14.42; La7 6.08 -1.21 14.47; La14 2.18 -1.25 14.47; La15 -0.09 2.46 14.54; La19 8.36 2.42 14.54; La22 6.19 6.09 14.43; La27 4.09 2.34 14.47; F65 6.42 1.27 13.36; F75 4.20 2.11 12.06; F83 1.91 1.42 13.33; F84 4.12 0.02 13.86; F85 2.06 3.64 14.87; F86 6.17 3.65 14.70; F96 4.04 4.52 13.30; O106 4.18 5.34 15.94; C107 4.50 4.49 16.83; C108 5.47 5.06 17.89; F109 5.91 4.16 18.74; F110 6.55 5.57 17.21; F111 4.91 6.06 18.57; O112 4.20 3.30 16.87; O113 7.35 2.01 16.86; C114 6.55 1.08 16.83; C115 6.66 -0.04 17.90; F116 5.63 -0.02 18.74; F117 7.79 0.02 18.59; F118 6.65 -1.25 17.25; O119 5.65 0.85 15.96; O120 2.53 0.83 15.94; C121 1.65 1.00 16.85; C122 1.69 -0.10 17.93; F123 0.67 -0.05 18.76; F124 1.62 -1.31 17.26; F125 2.82 -0.10 18.61; O126 0.78 1.86 16.89"}, {"state": "CF₃COOH", "formula": "C₂HO₂F₃", "bonded_neighbours_Å": {"H1": "O2 0.97"}, "bader_charges_e": {"H1": 0.61, "O8": -1.18}}, {"state": "HF", "formula": "HF", "bonded_neighbours_Å": {"H1": "F2 0.92"}, "bader_charges_e": {"H1": 0.72, "F2": -0.72}}, {"state": "the surface without its La atom and 3 F", "formula": "La₂₆F₇₈", "other_starts_relaxed_by_dft_lie_higher_by_eV": [0.05, 0.15], "bonded_neighbours_Å": {"F82": "La15 2.37, La26 2.47, La14 2.67", "F73": "La25 2.37, La26 2.58, La24 2.66", "F81": "La5 2.45, La24 2.46, La22 2.61", "F94": "La7 2.43, La19 2.55, La25 2.61", "F84": "La19 2.33, La22 2.37", "F83": "La7 2.31, La14 2.42", "F95": "La14 2.32, La15 2.37", "La15": "8 F at 2.37 to 2.96"}, "gap_eV": {"r²SCAN+rVV10": 6.39, "HSE06-D3(BJ)": 8.53}, "dipole_e_Å": 0.2, "positions_Å": "La15 0.14 2.26 14.46; F73 4.30 2.24 11.92; F81 4.04 4.77 13.41; F82 2.01 1.29 13.35; F83 4.10 -0.75 15.29; F84 -5.83 3.83 15.07; F94 6.53 1.07 13.49; F95 1.17 0.60 15.81"}, {"state": "La(CF₃COO)₃", "formula": "LaC₆O₆F₉", "bonded_neighbours_Å": {"La1": "O8 2.44, O9 2.45, O16 2.45, O22 2.45, O2 2.46, O15 2.46, C3 2.78, C17 2.78, C10 2.78"}, "bader_charges_e": {"La1": 2.27, "O2": -1.23, "O8": -1.23, "O9": -1.23, "O15": -1.23, "O16": -1.23, "O22": -1.23}, "homo_lumo_gap_eV": {"r²SCAN+rVV10": 5.37, "HSE06-D3(BJ)": 7.07}, "positions_Å": "La1 9.78 11.06 9.32; O2 9.35 11.67 11.67; C3 8.49 12.51 11.31; C4 7.75 13.34 12.39; F5 8.01 14.64 12.20; F6 8.13 13.00 13.62; F7 6.43 13.15 12.28; O8 8.18 12.73 10.11; O9 11.10 12.31 7.69; C10 12.17 11.99 8.26; C11 13.49 12.54 7.66; F12 13.48 13.88 7.74; F13 13.57 12.20 6.37; F14 14.56 12.07 8.29; O15 12.23 11.25 9.28; O16 9.51 8.62 9.44; C17 8.71 8.63 8.47; C18 8.17 7.28 7.95; F19 6.96 7.42 7.41; F20 8.11 6.38 8.92; F21 9.01 6.82 7.00; O22 8.36 9.68 7.86"}, {"state": "LaF₃", "formula": "LaF₃", "bonded_neighbours_Å": {"La1": "F2 2.10, F3 2.10, F4 2.10"}, "bader_charges_e": {"La1": 2.24, "F4": -0.75}}]}, "run_times": ["r²SCAN+rVV10 relaxation in our DFT code, with the learned potential PET-MAD choosing the steps, 15 runs (104 to 126 atoms): 36 to 243 s each on 16 vCPUs (AMD EPYC, Intel Xeon).", "r²SCAN+rVV10 single point in our DFT code, with a search for lower electronic states, 15 runs (104 to 126 atoms): 54 to 289 s each on 16 vCPUs (AMD EPYC, AMD EPYC 9755, Intel Xeon, Intel Xeon 6975P-C).", "search for low forms with the learned potential PET-MAD and D3(BJ), 9 runs (104 to 126 atoms): 1,548 to 4,685 s each on 16 vCPUs (AMD EPYC, Intel Xeon).", "search for low forms with the learned potential PET-MAD and D3(BJ) (108 atoms): 1,878 s on 32 vCPUs (AMD EPYC).", "rev-vdW-DF2 single point in our DFT code, with a search for lower electronic states, 5 runs (104 to 126 atoms): 42 to 170 s each on 16 vCPUs (AMD EPYC, Intel Xeon).", "RPBE single point in our DFT code, with a search for lower electronic states, 5 runs (104 to 126 atoms): 34 to 130 s each on 16 vCPUs (AMD EPYC, Intel Xeon).", "HSE06-D3(BJ) single point in our DFT code, with a search for lower electronic states, 4 runs (104 to 126 atoms): 15 to 18 s each on one H100.", "ωB97M-V single point in our DFT code, with a search for lower electronic states, 3 runs (104 to 108 atoms): 33 to 36 s each on one H200.", "ωB97M-V single point in our DFT code, with a search for lower electronic states, 2 runs (120 to 126 atoms): 43 to 44 s each on one H100.", "search for a molecule's low forms with the learned potential OrbMol-v2, 4 runs (2 to 22 atoms): 16 to 85 s each on 8 vCPUs (AMD EPYC).", "r²SCAN+rVV10 relaxation of a molecule in our DFT code, with the learned potential OrbMol-v2 choosing the steps, 4 runs (2 to 22 atoms): 12 to 72 s each on 16 vCPUs (AMD EPYC).", "r²SCAN+rVV10 single point of a molecule in our DFT code, with a search for lower electronic states, 3 runs (2 to 8 atoms): 30 to 38 s each on 8 vCPUs (AMD EPYC).", "rev-vdW-DF2 single point of a molecule in our DFT code, with a search for lower electronic states, 3 runs (2 to 8 atoms): 18 to 27 s each on 8 vCPUs (AMD EPYC).", "RPBE single point of a molecule in our DFT code, with a search for lower electronic states, 3 runs (2 to 8 atoms): 9 to 14 s each on 8 vCPUs (AMD EPYC).", "HSE06-D3(BJ) single point of a molecule in our DFT code, with a search for lower electronic states (8 atoms): 15 s on one H200.", "ωB97M-V single point of a molecule in our DFT code, with a search for lower electronic states (8 atoms): 19 s on one H200.", "HSE06-D3(BJ) single point of a molecule in our DFT code, with a search for lower electronic states, 2 runs (2 to 4 atoms): 19 to 27 s each on 8 vCPUs (AMD EPYC).", "ωB97M-V single point of a molecule in our DFT code, with a search for lower electronic states, 2 runs (2 to 4 atoms): 66 to 84 s each on 8 vCPUs (AMD EPYC).", "r²SCAN+rVV10 single point of a molecule in our DFT code, with a search for lower electronic states (22 atoms): 110 s on 16 vCPUs (Intel Xeon).", "rev-vdW-DF2 single point of a molecule in our DFT code, with a search for lower electronic states (22 atoms): 50 s on 16 vCPUs (AMD EPYC).", "RPBE single point of a molecule in our DFT code, with a search for lower electronic states (22 atoms): 111 s on 16 vCPUs (Intel Xeon).", "HSE06-D3(BJ) single point of a molecule in our DFT code, with a search for lower electronic states (22 atoms): 140 s on 16 vCPUs (AMD EPYC).", "ωB97M-V single point of a molecule in our DFT code, with a search for lower electronic states (22 atoms): 497 s on 16 vCPUs (Intel Xeon).", "HSE06-D3(BJ) single point in our DFT code, with a search for lower electronic states (104 atoms): 16 s on one H200.", "r²SCAN+rVV10 single point of the bulk crystal in our DFT code, with a search for lower electronic states (24 atoms): 11 s on 16 vCPUs (AMD EPYC).", "rev-vdW-DF2 single point of the bulk crystal in our DFT code, with a search for lower electronic states (24 atoms): 9 s on 16 vCPUs (AMD EPYC).", "RPBE single point of the bulk crystal in our DFT code, with a search for lower electronic states (24 atoms): 9 s on 16 vCPUs (AMD EPYC).", "HSE06-D3(BJ) single point of the bulk crystal in our DFT code, with a search for lower electronic states (24 atoms): 364 s on 16 vCPUs (AMD EPYC).", "ωB97M-V single point of the bulk crystal in our DFT code, with a search for lower electronic states (24 atoms): 36 s on one H200."]}